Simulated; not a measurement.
{"formula": "NiAsSe", "space_group": "P2_13", "property": "shifts of the vibrations at Γ with pressure", "method": {"name": "harmonic modes at Γ, from force constants by perturbation theory in r²SCAN, in cells with 2% less and more volume, with the shape and atoms relaxed", "program": "The DFT code, with our own scripts for the modes and their slopes", "known_error": "In our only test on a metal, Sb, the slope was nearly twice the measured one, while in 14 insulators without moments, half of 62 measured slopes, all under 10 cm⁻¹ per GPa, were met within 0.4."}, "notes": ["A Grüneisen parameter is −d ln ν/d ln V, and a slope is that times the frequency over the bulk modulus, both at zero pressure and 0 K.", "In our tests, two codes' Grüneisen parameters differed by up to 0.15 for lines above 170 cm⁻¹, and mostly by up to 0.4 for those from 90 to 150, and none under 90 was compared. For a line near 90 cm⁻¹ that pressure softens fast, they were −5.9 and −4.4.", "In our tests on 20 non-magnetic metals in r²SCAN, 1.5 times the k-points along each axis changed the highest line's Grüneisen parameter by 3% or less in 18, and by 10 and 14% in the other two.", "The k-points can move a metal's low modes far: in our tests a denser mesh raised one by half in one metal, and made a large imaginary one real in another."], "caution": "Some of these results are doubtful; see the notes after them.", "values": {"highest_mode_slope_cm-1_per_GPa": 3.9, "highest_mode_gruneisen_parameter": 1.71, "least_gruneisen_parameter_of_modes_from_50_cm-1": 0.5, "modes": [{"frequency_cm-1": 107, "symmetry": "T", "allowed_in": "Raman and infrared", "gruneisen_parameter": 0.5, "slope_cm-1_per_GPa": 0.5, "kinetic_energy_and_motion": "Se 41%, As 39%, Ni 20%"}, {"frequency_cm-1": 116, "symmetry": "A", "allowed_in": "Raman", "gruneisen_parameter": 0.9, "slope_cm-1_per_GPa": 0.9, "kinetic_energy_and_motion": "As 43%, Se 42%, Ni 15%"}, {"frequency_cm-1": 131, "symmetry": "E", "allowed_in": "Raman", "gruneisen_parameter": 0.8, "slope_cm-1_per_GPa": 1.0, "kinetic_energy_and_motion": "As 39%, Ni 32%, Se 29%"}, {"frequency_cm-1": 163, "symmetry": "E", "allowed_in": "Raman", "gruneisen_parameter": 1.6, "slope_cm-1_per_GPa": 2.4, "kinetic_energy_and_motion": "Se 61%, As 38%"}, {"frequency_cm-1": 166, "symmetry": "T", "allowed_in": "Raman and infrared", "gruneisen_parameter": 1.3, "slope_cm-1_per_GPa": 2.0, "kinetic_energy_and_motion": "As 59%, Se 29%"}, {"frequency_cm-1": 170, "symmetry": "T", "allowed_in": "Raman and infrared", "gruneisen_parameter": 0.84, "slope_cm-1_per_GPa": 1.3, "kinetic_energy_and_motion": "Se 66%, Ni 19%"}, {"frequency_cm-1": 199, "symmetry": "T", "allowed_in": "Raman and infrared", "gruneisen_parameter": 1.64, "slope_cm-1_per_GPa": 3.0, "kinetic_energy_and_motion": "Se 54%, As 41%"}, {"frequency_cm-1": 208, "symmetry": "T", "allowed_in": "Raman and infrared", "gruneisen_parameter": 2.18, "slope_cm-1_per_GPa": 4.2, "kinetic_energy_and_motion": "Ni 89%; stretches Ni–As"}, {"frequency_cm-1": 209, "symmetry": "A", "allowed_in": "Raman", "gruneisen_parameter": 1.55, "slope_cm-1_per_GPa": 3.0, "kinetic_energy_and_motion": "Ni 80%, Se 19%"}, {"frequency_cm-1": 216, "symmetry": "A", "allowed_in": "Raman", "gruneisen_parameter": 0.74, "slope_cm-1_per_GPa": 1.5, "kinetic_energy_and_motion": "As 55%, Se 40%; stretches As–Se"}, {"frequency_cm-1": 228, "symmetry": "T", "allowed_in": "Raman and infrared", "gruneisen_parameter": 2.11, "slope_cm-1_per_GPa": 4.4, "kinetic_energy_and_motion": "Ni 53%, As 26%, Se 20%; stretches Ni–As"}, {"frequency_cm-1": 230, "symmetry": "E", "allowed_in": "Raman", "gruneisen_parameter": 2.36, "slope_cm-1_per_GPa": 5.0, "kinetic_energy_and_motion": "Ni 67%, As 23%; stretches Ni–As"}, {"frequency_cm-1": 239, "symmetry": "T", "allowed_in": "Raman and infrared", "gruneisen_parameter": 1.06, "slope_cm-1_per_GPa": 2.3, "kinetic_energy_and_motion": "As 53%, Se 35%; stretches As–Se"}, {"frequency_cm-1": 246, "symmetry": "T", "allowed_in": "Raman and infrared", "gruneisen_parameter": 1.71, "slope_cm-1_per_GPa": 3.9, "kinetic_energy_and_motion": "Ni 62%, As 28%; stretches Ni–As"}], "bulk_modulus_GPa": 109}, "structure": {"cell": {"a": 5.843}, "sites": [["Ni", "4a", 0.0041, 0.0041, 0.0041], ["As", "4a", 0.6218, 0.6218, 0.6218], ["Se", "4a", 0.3795, 0.3795, 0.3795]], "relaxed_in": "r²SCAN", "starting_structure": "a measured one from the Crystallography Open Database"}, "ground_state": {"method": "r²SCAN", "program": "dft", "energy_above_hull_meV_per_atom": 0, "magnetic_order": "none"}, "notes_on_the_results": {"notes": ["If it's really a metal, free electrons largely hide the infrared lines.", "A separate calculation of its harmonic spectrum, by frozen waves, found no imaginary mode at its own wavevectors."]}, "run_times": {"this_property": ["r²SCAN relaxation in a fixed cell, 3 runs (12 atoms, 432 k-points): from 16 s (3 steps) to 26 s (4 steps) on 16 vCPUs (AMD EPYC), summing to 59 s.", "r²SCAN DFPT Γ-point phonons with their ground state, 3 runs (12 atoms, 432 k-points): 21 to 27 min each on 16 vCPUs, summing to 71 min.", "Together these used 19 vCPU-hours."]}}